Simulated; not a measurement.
{"formula": "RhSi3P3", "space_group": "P1", "property": "band gap under pressure", "method": {"name": "r²SCAN, from cells of slightly less and more volume with the shape and atoms relaxed, at 0 K", "program": "dft", "known_error": "In our tests of r²SCAN on nine mostly stiff crystals without moments, the gap's dE/d ln V was on average 1.0 eV from the measured one and its dE/dP 7 meV per GPa, though a soft crystal's error per GPa can be many times that."}, "caution": "Some of these results are doubtful; see the notes after them.", "values": {"gap_slope_with_pressure_meV_per_GPa": null, "gap_slope_with_log_volume_eV": null, "least_direct_gap_slope_with_log_volume_eV": -0.96, "hydrostatic_bulk_modulus_GPa": 132}, "structure": {"cell": {"a": 4.895, "b": 4.915, "c": 5.513, "alpha": 108.88, "beta": 108.25, "gamma": 94.96}, "sites": [["Rh", "1a", 0, 0, 0], ["Si", "1a", 0.4031, 0.4073, 0.134], ["Si", "1a", 0.5843, 0.5987, 0.8643], ["Si", "1a", 0.7112, 0.1564, 0.6594], ["P", "1a", 0.1497, 0.7062, 0.6484], ["P", "1a", 0.2917, 0.8369, 0.3525], ["P", "1a", 0.8386, 0.2897, 0.3452]], "relaxed_in": "r²SCAN", "starting_structure": "a calculated one from the Alexandria database"}, "ground_state": {"method": "r²SCAN", "program": "dft", "energy_above_hull_meV_per_atom": 115, "band_gap_eV": 0.91, "magnetic_order": "none"}, "notes_on_the_results": {"notes": ["With 2% less and more volume (steps of 0.02 in ln V), and the shape and atoms relaxed, the pressure changes by +2.75 and −2.51 GPa, which is a bulk modulus of 132 GPa. Each 1% of volume changes a by 0.34%, b by 0.34% and c by 0.31%, and the angles too.", "The r²SCAN gap changes by +2 meV when squeezed and by −35 meV when stretched. Those make no single slope. The squeezed side alone gives a dE/d ln V of −0.11 eV and the stretched side −1.76, and neither counts as a result.", "The least direct gap changes by +19 meV when squeezed and by −20 meV when stretched, so its dE/d ln V is −0.96 eV and its dE/dP is 7.3 meV per GPa.", "A slope of under 1 eV in the volume is within the method's error, so even its sign is unsure.", "The remaining notes are on the crystal's structure and ground state.", "The crystal lies 115 meV per atom above another structure of this formula, one from our own calculations in space group Cm.", "At its size, the gap in r²SCAN is typically 20 to 40% too narrow, by our tests, and can be under half the real one."]}, "run_times": {"this_property": ["r²SCAN relaxation in a fixed cell, 9 runs (7 atoms, 336 k-points): from 17 s (3 steps) to 39 s (5 steps) on 16 vCPUs (Intel Xeon), summing to 3.7 min.", "r²SCAN single point with band energies, 3 runs (7 atoms): from 10 s (245 k-points, bands at 127 k-points) to 12 s (240 k-points, bands at 126 k-points) on 16 vCPUs (Intel Xeon), summing to 33 s.", "Together these used 67 vCPU-minutes."]}}